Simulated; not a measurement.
{"formula": "Sb2Se", "space_group": "P2_1/m", "property": "electric field gradients and quadrupole couplings", "method": {"name": "r²SCAN+rVV10", "program": "dft", "known_error": "These runs use's own PAW data, which differ from the ground state's."}, "notes": ["The gradients are for atoms at rest. Vzz is the tensor's principal value of largest size. A coupling is the size of eQVzz/h, for the isotope's tabulated quadrupole moment Q (Stone, IAEA, INDC(NDS)-0833, 2021). A site's number counts its element's sites in the structure's order.", "Spin–orbit coupling is left out, which can move the gradients at and beside Sb. In our tests it moved some heavy elements' by next to nothing, and Bi's in Bi₂Se₃ by over half."], "caution": "Some of these results are doubtful; see the notes after them.", "values": {"sites": {"Sb1": {"Vzz_1e21_V_per_m2": -20.5, "asymmetry": 0.37, "Vzz_axis": "at 69° to its shortest bond (to Se)", "isotope": "121Sb", "quadrupole_coupling_size_MHz": 269, "highest_NQR_line_MHz": 78.6}, "Sb2": {"Vzz_1e21_V_per_m2": -16.2, "asymmetry": 0.12, "Vzz_axis": "at 75° to its shortest bond (to Sb)", "isotope": "121Sb", "quadrupole_coupling_size_MHz": 213, "highest_NQR_line_MHz": 63.8}, "Se": {"Vzz_1e21_V_per_m2": -33.9, "asymmetry": 0.45}}}, "structure": {"cell": {"a": 4.7, "b": 4.025, "c": 9.297, "beta": 93.02}, "sites": [["Sb", "2e", 0.0107, 0.25, 0.2215], ["Sb", "2e", 0.2937, 0.25, 0.5139], ["Se", "2e", 0.6909, 0.25, 0.8805]], "relaxed_in": "r²SCAN+rVV10", "starting_structure": "a calculated one from the Alexandria database"}, "ground_state": {"method": "r²SCAN+rVV10", "program": "dft", "energy_above_hull_meV_per_atom": 75, "magnetic_order": "none"}, "notes_on_the_results": {"notes": ["By Löwdin's projections in the DFT code, Sb1's p orbital along the axis of Vzz holds 1.06 electrons, and the two across it 0.83 each on average; Sb2's p orbital along the axis of Vzz holds 1.22 electrons, and the two across it 1.01 each on average. These counts move charge from anions to cations, so they compare only between sites with like neighbours, and to about 0.03 electron. In our tests such counts followed large changes of a gradient, but not always those of about 10%.", "At Se, a coarser mesh of k-points may change the gradient by up to a quarter, or by 0.04 × 10²¹ V/m² where it is small.", "The remaining notes are on the crystal's structure and ground state.", "Another structure of this formula, one built by analogy with a form of Sb₂Te, in space group P-3m1, whose strongest bonds, judged by their lengths, form layers, lies 53 meV per atom below the crystal.", "The ground state's bands, in r²SCAN+rVV10, touch or overlap only slightly, and that functional can close a real gap."]}, "run_times": {"this_property": ["r²SCAN+rVV10 single point with electric field gradients (6 atoms, 2,340 k-points): 72 s on 16 vCPUs (Intel Xeon).", "r²SCAN+rVV10 single point with electric field gradients on a coarser k-mesh as a check (6 atoms, 1,100 k-points): 86 s on 4 vCPUs (Intel Xeon).", "r²SCAN+rVV10 single point (6 atoms, 216 k-points): 17 s on 4 vCPUs (AMD EPYC).", "Together these used 26 vCPU-minutes."]}}